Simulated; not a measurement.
{"material": "amorphous Si₆₃Al₃₇ oxynitride with 35% N", "family": "silicate glasses and oxynitrides", "design": {"base": "Si", "second": "Al", "second_percent": 37, "third": null, "third_percent": 0, "fourth": null, "fourth_percent": 0, "nitrogen": 35}, "nominal_atomic_percent": {"Al": 14.54, "N": 21.25, "O": 39.46, "Si": 24.76}, "method": "One cell of this glass, which learned potentials quenched from the melt and DFT then relaxed. One cell's values scatter about the glass's. Springs kept the hot anions from pairing. So fast a quench leaves more disorder than a real glass has, and the composition may really crystallise or unmix. VASP then calculated the cells in r²SCAN+rVV10 at one k-point, without spin. A cell counts as relaxed if no force is over 0.15 eV/Å. A learned potential proposes how the ions follow a strain or a field, and directions in which it slides are pinned. That can leave one cell's modulus a fifth too high. The moduli are Voigt's averages, an upper bound. Neighbours are counted within 1.32 times the cation's usual distance to its three nearest anions, and their means are over the cations. The mean bond length averages each kind of bond's median. The formation energy is from the elements' crystals and molecules, whose runs had their own cutoff and k-meshes, with no correction. The electrons' responses are plain r²SCAN's. The spectrum is of independent electrons on a finer mesh, with the empty bands raised by HSE06's shift. Tauc's line is fitted where α is 30,000 to 200,000 per cm, and no gap is given where it ends well below the cells' lowest transitions. The index is at 633 nm, from ε∞ in a finite field, with that spectrum's dispersion.", "check_against_measurements": {"summary": "Against measurements on dense films and bulk glasses of oxides and oxynitrides, this method's mean error, and its root-mean-square error in a change, were: density 1% low and 5% (45 cases); Young's modulus 18% low and 21% (29 cases); index 1% high and 3% (34 cases); dielectric constant κ 3% low and 37% (76 cases); Tauc gap 13% low and 23% (31 cases, and 1 with no value). Over amorphous materials of all sorts, they were 1% high and 2% for 50 bond lengths, and 1% high and 13% for 53 coordination numbers. No formation energy or thermal conductivity was compared.", "properties": {"density": {"bar": "met", "least_change_taken_as_resolved": "12%"}, "Young's modulus": {"bar": "missed, with an error in a change of 21% (23% among films), against a bar of 11% and 64% for predicting no change", "least_change_taken_as_resolved": "26%"}, "refractive index": {"bar": "missed, with an error in a change of 4.1% among films, against a bar of 3.5% and 19% for predicting no change", "least_change_taken_as_resolved": "7%"}, "dielectric constant κ": {"bar": "missed, with an error in a change of 37% (45% among films), against a bar of 15% and 90% for predicting no change", "least_change_taken_as_resolved": "45%"}, "Tauc gap": {"bar": "missed, with an error in a change of 23%, against a bar of 9% and 39% for predicting no change", "least_change_taken_as_resolved": "26%"}, "mean bond length": {"bar": "missed, with an error in a change of 2.7% among films, against a bar of 2% and 22% for predicting no change", "least_change_taken_as_resolved": "4%"}, "mean coordination number": {"bar": "missed, with an error in a change of 13% (15% among films), against a bar of 10% and 69% for predicting no change", "least_change_taken_as_resolved": "17%"}}}, "atoms_in_the_cell": {"Al": 15, "N": 21, "O": 39, "Si": 24}, "density_g_per_cm3": 2.731, "youngs_modulus_gpa": 128.882, "mean_coordination": 4.026, "mean_bond_length_angstrom": 1.737, "formation_energy_ev_per_atom": -2.296, "static_dielectric_constant": 6.484, "refractive_index": 1.718, "tauc_gap_ev": 5.096, "bulk_modulus_gpa": 72.208, "shear_modulus_gpa": 53.588, "electronic_dielectric_constant": 2.895, "hse06_gap_between_levels_at_gamma_ev": 4.448, "failures": [], "structure_from_the_learned_potential": {"cubic_cell_side_angstrom": 10.706, "positions_angstrom": {"Al": [[3.424, 7.253, 6.674], [4.578, 4.573, 7.427], [6.172, 1.198, 0.806], [5.757, 9.769, 9.292], [5.468, 8.295, 0.973], [0.334, 2.377, 1.756], [2.852, 8.655, 10.085], [5.043, 0.746, 4.805], [7.83, 9.784, 4.785], [3.895, 1.627, 8.085], [7.366, 5.611, 7.734], [1.207, 0.964, 9.637], [10.358, 9.01, 5.905], [9.497, 10.085, 8.278], [2.065, 3.873, 9.036]], "N": [[5.117, 3.017, 8.123], [4.253, 6.92, 4.981], [10.075, 0.848, 9.209], [0.347, 4.312, 9.47], [8.019, 9.193, 9.064], [8.645, 9.689, 6.536], [6.361, 10.04, 0.414], [9.649, 2.785, 0.55], [2.515, 10.428, 10.037], [0.518, 4.249, 1.848], [2.979, 5.65, 2.307], [1.676, 6.778, 6.704], [5.927, 9.278, 7.417], [4.721, 8.347, 9.824], [7.306, 1.848, 9.992], [4.265, 1.276, 1.141], [1.936, 5.165, 4.498], [6.982, 8.154, 4.655], [7.162, 7.554, 0.597], [9.133, 9.938, 3.55], [4.818, 3.84, 1.616]], "O": [[2.307, 7.963, 3.634], [3.307, 8.94, 7.083], [0.55, 10.256, 5.107], [2.872, 8.167, 1.05], [2.454, 10.364, 2.252], [6.84, 2.336, 2.054], [1.768, 7.588, 9.283], [8.071, 5.563, 4.938], [2.766, 4.347, 7.197], [7.767, 7.174, 6.949], [10.19, 6.543, 8.224], [2.506, 2.952, 2.735], [4.782, 9.63, 4.901], [8.965, 7.302, 2.447], [0.438, 8.721, 2.085], [6.48, 6.07, 9.083], [8.618, 4.48, 8.002], [2.269, 2.102, 8.643], [5.103, 8.189, 2.671], [9.107, 9.495, 0.859], [1.486, 1.562, 0.636], [7.562, 3.104, 5.392], [4.559, 1.947, 3.782], [3.001, 4.404, 10.385], [9.737, 7.549, 5.192], [0.087, 1.442, 3.151], [7.424, 1.513, 7.39], [7.352, 5.095, 1.827], [9.326, 5.691, 0.342], [9.328, 1.279, 5.326], [5.219, 0.713, 8.906], [4.247, 0.685, 6.486], [4.25, 6.28, 8.037], [0.232, 4.449, 6.748], [5.997, 4.347, 3.819], [0.17, 8.963, 7.661], [6.115, 4.984, 6.499], [4.731, 6.164, 0.235], [6.823, 0.596, 5.003]], "Si": [[8.18, 6.393, 1.291], [2.8, 0.473, 0.858], [5.077, 6.734, 9.445], [6.376, 3.883, 2.26], [3.818, 5.026, 0.935], [1.836, 4.475, 2.853], [0.819, 7.449, 8.029], [4.034, 2.477, 2.336], [8.995, 1.836, 10.09], [10.169, 4.903, 8.148], [9.568, 8.837, 2.307], [8.203, 7.125, 5.247], [2.027, 8.783, 2.265], [6.882, 4.496, 5.11], [10.325, 4.389, 0.387], [1.57, 5.169, 6.17], [4.57, 9.741, 6.594], [7.765, 9.049, 0.081], [10.224, 0.418, 4.201], [5.322, 8.074, 4.241], [2.969, 6.48, 3.835], [7.865, 1.628, 5.84], [7.52, 8.782, 7.472], [6.38, 1.954, 8.585]]}}, "structure_relaxed_by_dft": {"cubic_cell_side_angstrom": 10.669, "positions_angstrom": {"Al": [[3.397, 7.23, 6.672], [4.564, 4.56, 7.388], [6.139, 1.185, 0.805], [5.771, 9.73, 9.247], [5.377, 8.215, 0.962], [0.344, 2.391, 1.754], [2.86, 8.636, 10.033], [5.023, 0.733, 4.774], [7.826, 9.743, 4.76], [3.871, 1.608, 8.047], [7.347, 5.574, 7.715], [1.184, 0.974, 9.587], [10.351, 8.968, 5.903], [9.447, 10.047, 8.252], [2.066, 3.857, 9.004]], "N": [[5.087, 3.006, 8.092], [4.238, 6.884, 4.996], [10.022, 0.851, 9.171], [0.35, 4.281, 9.44], [7.958, 9.166, 9.034], [8.63, 9.646, 6.513], [6.315, 10.0, 0.432], [9.606, 2.783, 0.556], [2.484, 10.399, 9.999], [0.494, 4.263, 1.849], [2.961, 5.656, 2.301], [1.645, 6.756, 6.699], [5.901, 9.227, 7.368], [4.707, 8.324, 9.746], [7.264, 1.85, 9.964], [4.243, 1.295, 1.117], [1.909, 5.171, 4.484], [6.982, 8.111, 4.65], [7.116, 7.519, 0.594], [9.132, 9.901, 3.522], [4.807, 3.843, 1.597]], "O": [[2.312, 7.962, 3.635], [3.27, 8.921, 7.071], [0.569, 10.221, 5.107], [2.971, 8.203, 1.063], [2.432, 10.371, 2.259], [6.81, 2.313, 2.062], [1.747, 7.543, 9.303], [8.077, 5.518, 4.917], [2.75, 4.336, 7.161], [7.758, 7.129, 6.931], [10.133, 6.506, 8.219], [2.489, 2.972, 2.711], [4.766, 9.584, 4.869], [8.955, 7.275, 2.425], [0.473, 8.673, 2.021], [6.442, 5.996, 9.063], [8.578, 4.422, 7.987], [2.253, 2.097, 8.592], [5.098, 8.093, 2.679], [9.079, 9.458, 0.84], [1.472, 1.583, 0.617], [7.509, 3.076, 5.364], [4.536, 1.948, 3.768], [3.006, 4.422, 10.334], [9.739, 7.511, 5.18], [0.127, 1.446, 3.147], [7.394, 1.493, 7.364], [7.354, 5.067, 1.837], [9.286, 5.685, 0.307], [9.303, 1.276, 5.298], [5.196, 0.695, 8.862], [4.227, 0.683, 6.447], [4.224, 6.25, 8.013], [0.208, 4.423, 6.718], [5.959, 4.351, 3.804], [0.168, 8.929, 7.67], [6.097, 4.98, 6.471], [4.721, 6.197, 0.269], [6.803, 0.575, 4.97]], "Si": [[8.147, 6.374, 1.274], [2.781, 0.492, 0.843], [5.063, 6.715, 9.41], [6.359, 3.867, 2.252], [3.807, 5.034, 0.937], [1.811, 4.491, 2.849], [0.805, 7.41, 8.036], [4.016, 2.484, 2.322], [8.951, 1.837, 10.058], [10.126, 4.864, 8.129], [9.565, 8.805, 2.279], [8.206, 7.08, 5.227], [2.054, 8.782, 2.262], [6.86, 4.481, 5.085], [10.278, 4.383, 0.385], [1.548, 5.148, 6.154], [4.544, 9.699, 6.562], [7.711, 9.017, 0.099], [10.214, 0.419, 4.184], [5.323, 8.017, 4.246], [2.965, 6.472, 3.836], [7.837, 1.609, 5.815], [7.489, 8.742, 7.434], [6.345, 1.948, 8.554]]}}, "run_times": ["melt and quench on the learned potential PET-MAD-S 1.6 (with VASP's single points, to correct its pressure), 6 runs (97 to 102 atoms): 5,309 to 6,424 s each on 4 vCPUs (AMD EPYC).", "r²SCAN+rVV10 relaxation in VASP, 6 runs (97 to 102 atoms): 246 to 646 s each on 16 vCPUs (AMD EPYC).", "r²SCAN response to a field in VASP, 4 runs (97 to 102 atoms): 737 to 1,071 s each on 16 vCPUs (AMD EPYC).", "r²SCAN+rVV10 force constants in VASP, 4 runs (97 to 102 atoms): 348 to 717 s each on 16 vCPUs (AMD EPYC, Intel Xeon).", "r²SCAN+rVV10 elastic constants in VASP, 6 runs (97 to 102 atoms): 545 to 741 s each on 16 vCPUs (AMD EPYC, Intel Xeon).", "HSE06 levels in VASP, 4 runs (97 to 102 atoms): 105 to 130 s each on 16 vCPUs (AMD EPYC).", "r²SCAN optical spectrum in VASP, 4 runs (97 to 102 atoms): 388 to 461 s each on 16 vCPUs (AMD EPYC, Intel Xeon)."]}